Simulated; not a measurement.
{"material": "Au(111) on NbO(110) (niobium monoxide structure)", "family": "metal films on metallic oxides", "design": {"metal": "Au(111)", "substrate": "NbO(110)"}, "interface": "Au(111) on NbO(110) (niobium monoxide structure)", "metal_structure": "fcc", "model": "A clean film on a clean face, at 0 K. It is strained to a common cell with at least six of its atoms to a layer, and never to a smaller one or a multiple of that, even where the two lattices match, so it usually meets the face at many different sites. The work of adhesion is the work to part them, or twice the metal's surface energy if that is less. The contact angle follows from it by the Young–Dupré equation.", "method": "r²SCAN+rVV10 with PAW at 450 eV, in the DFT code. The learned potential PET-MAD searched for the face's reconstruction and the film's placing, and DFT relaxed the lowest that it found, with the ceramic's lower half held and the film's outer layers rigid. There is no dipole correction. Each material's crystal and surface energy, and an insulator's band edges, were calculated once beforehand, and aren't among this design's timed runs.", "check_against_measurements": {"summary": "No measurement of wetting was found for these crystals, so the values are unchecked. On insulating oxides and halides, the same method's changes were 0.73 J/m² off, against 0.84 for predicting none.", "properties": {}}, "caution": "Some of these results are doubtful; see the notes after them.", "work_of_adhesion_J_per_m2": 2.45, "work_to_part_J_per_m2": 2.51, "work_to_part_before_sides_relax_J_per_m2": 2.79, "work_to_part_by_PET_MAD_J_per_m2": 1.82, "given_back_as_sides_relax_J_per_m2": {"film": 0.21, "ceramic": 0.07}, "contact_angle_degrees": 0, "metal_surface_energy_J_per_m2": 1.22, "ceramic_surface_energy_mean_of_both_faces_J_per_m2": 2.82, "first_layer_above_highest_ceramic_atom_angstrom": 2.21, "first_layer_to_nearest_ceramic_atom": {"Au–Nb": {"least_angstrom": 2.68, "mean_angstrom": 3.03, "film_atoms": 11, "film_atoms_near_the_least": 8, "near_means_within_angstrom": 0.35}, "Au–O": {"least_angstrom": 2.61, "mean_angstrom": 3.17, "film_atoms": 11, "film_atoms_near_the_least": 4, "near_means_within_angstrom": 0.35}}, "in_the_top_angstrom_of_a_cell_of_the_bare_face": "1 Nb and 1 O", "area_angstrom2": 75.1, "film_principal_strains": [0.0003, -0.0619], "angle_as_laid_between_film_shortest_in_plane_bond_and_face_shortest_repeat_degrees": 11.4, "k_mesh": [4, 3, 1], "crystals": ["NbO is indexed in Pm-3m, with a = 4.208 Å, as DFT relaxed it. It started from the Crystallography Open Database's entry 1010410, which PET-MAD relaxed first."], "structure_relaxed_by_PET_MAD": {"cell_angstrom": [[-5.952, 4.208, 0.0], [-5.952, -8.417, 0.0], [0.0, 0.0, 28.246]], "elements": ["Nb", "Nb", "Nb", "Nb", "Nb", "Nb", "O", "O", "O", "O", "O", "O", "Nb", "Nb", "Nb", "O", "O", "O", "Nb", "Nb", "Nb", "Nb", "Nb", "Nb", "O", "O", "O", "O", "O", "O", "Nb", "Nb", "Nb", "O", "O", "O", "Nb", "Nb", "Nb", "Nb", "Nb", "Nb", "O", "O", "O", "O", "O", "O", "Nb", "Nb", "Nb", "O", "O", "O", "Au", "Au", "Au", "Au", "Au", "Au", "Au", "Au", "Au", "Au", "Au", "Au", "Au", "Au", "Au", "Au", "Au", "Au", "Au", "Au", "Au", "Au", "Au", "Au", "Au", "Au", "Au", "Au", "Au", "Au", "Au", "Au", "Au", "Au", "Au", "Au", "Au", "Au", "Au", "Au", "Au", "Au", "Au", "Au"], "positions_angstrom": [[-4.476, -6.314, 5.609], [-4.476, 2.104, 5.609], [-4.476, -2.105, 5.609], [-7.428, -2.103, 5.612], [-7.428, -6.312, 5.612], [-7.428, 2.105, 5.612], [-7.453, -4.209, 5.503], [-1.502, -0.0, 5.503], [-7.453, -0.0, 5.503], [-10.401, -4.209, 5.5], [-4.45, -0.001, 5.5], [-4.45, -4.209, 5.5], [-8.928, -4.21, 6.93], [-2.976, -0.001, 6.93], [-8.928, -0.001, 6.93], [-5.951, -2.105, 7.029], [-5.951, -6.314, 7.029], [-5.951, 2.103, 7.029], [-7.44, -2.104, 8.488], [-7.44, -6.313, 8.488], [-1.488, -2.104, 8.488], [-4.464, -6.313, 8.488], [-4.464, 2.104, 8.488], [-4.464, -2.104, 8.488], [-10.416, -4.208, 8.488], [-4.464, -0.0, 8.488], [-4.464, -4.208, 8.488], [-7.44, -4.208, 8.488], [-1.488, -0.0, 8.488], [-7.44, -0.0, 8.488], [-5.949, -4.219, 10.002], [0.005, 0.041, 9.986], [-5.956, -0.047, 9.989], [-8.926, -2.105, 9.97], [-2.975, 2.098, 9.945], [-2.976, -2.099, 9.953], [-10.376, -2.117, 11.58], [-4.384, 2.087, 11.557], [-4.48, -2.088, 11.534], [-7.487, -2.094, 11.586], [-7.418, -6.331, 11.52], [-1.576, -2.085, 11.571], [-7.43, -4.209, 11.499], [-1.476, 0.002, 11.5], [-7.412, 0.009, 11.496], [-10.442, -4.216, 11.495], [-4.492, -0.002, 11.517], [-4.478, -4.211, 11.52], [-8.932, -4.387, 12.881], [-2.979, 0.01, 12.951], [-8.914, 0.153, 12.892], [-5.957, -2.159, 12.741], [-5.951, -6.265, 12.743], [-5.948, 2.12, 12.626], [-11.573, -1.418, 15.425], [-14.873, 2.075, 14.396], [-12.266, 1.279, 15.417], [-13.654, -3.346, 15.252], [-10.995, -4.091, 15.17], [-14.289, -0.627, 15.452], [-16.11, -5.229, 15.215], [-13.456, -6.026, 14.691], [-16.37, -2.542, 14.82], [-15.497, -7.935, 15.478], [-18.744, -4.415, 15.242], [-12.788, -0.337, 17.913], [-10.065, -1.097, 17.878], [-13.343, 2.362, 17.835], [-14.98, -2.249, 17.834], [-12.255, -3.04, 17.844], [-15.511, 0.438, 17.857], [-17.106, -4.131, 17.776], [-14.394, -4.915, 17.74], [-17.667, -1.496, 17.501], [-16.566, -6.8, 17.886], [-13.834, -7.57, 17.849], [-13.882, 0.802, 20.379], [-11.176, 0.036, 20.379], [-8.471, -0.729, 20.379], [-16.046, -1.111, 20.379], [-13.34, -1.876, 20.379], [-10.635, -2.642, 20.379], [-18.21, -3.024, 20.379], [-15.505, -3.79, 20.379], [-12.799, -4.555, 20.379], [-17.669, -5.702, 20.379], [-14.964, -6.468, 20.379], [-11.717, -1.494, 22.746], [-14.964, 1.949, 22.746], [-12.258, 1.184, 22.746], [-13.882, -3.407, 22.746], [-11.176, -4.172, 22.746], [-14.423, -0.729, 22.746], [-16.046, -5.32, 22.746], [-13.34, -6.085, 22.746], [-16.587, -2.642, 22.746], [-15.505, -7.998, 22.746], [-18.751, -4.555, 22.746]]}, "structure_relaxed_by_DFT": {"cell_angstrom": [[-5.952, 4.208, 0.0], [-5.952, -8.417, 0.0], [0.0, 0.0, 28.246]], "elements": ["Nb", "Nb", "Nb", "Nb", "Nb", "Nb", "O", "O", "O", "O", "O", "O", "Nb", "Nb", "Nb", "O", "O", "O", "Nb", "Nb", "Nb", "Nb", "Nb", "Nb", "O", "O", "O", "O", "O", "O", "Nb", "Nb", "Nb", "O", "O", "O", "Nb", "Nb", "Nb", "Nb", "Nb", "Nb", "O", "O", "O", "O", "O", "O", "Nb", "Nb", "Nb", "O", "O", "O", "Au", "Au", "Au", "Au", "Au", "Au", "Au", "Au", "Au", "Au", "Au", "Au", "Au", "Au", "Au", "Au", "Au", "Au", "Au", "Au", "Au", "Au", "Au", "Au", "Au", "Au", "Au", "Au", "Au", "Au", "Au", "Au", "Au", "Au", "Au", "Au", "Au", "Au", "Au", "Au", "Au", "Au", "Au", "Au"], "positions_angstrom": [[-4.476, -6.314, 5.609], [-4.476, 2.104, 5.609], [-4.476, -2.105, 5.609], [-7.428, -2.103, 5.612], [-7.428, -6.312, 5.612], [-7.428, 2.105, 5.612], [-7.453, -4.209, 5.503], [-1.502, -0.0, 5.503], [-7.453, -0.0, 5.503], [-10.401, -4.209, 5.5], [-4.45, -0.001, 5.5], [-4.45, -4.209, 5.5], [-8.928, -4.21, 6.93], [-2.976, -0.001, 6.93], [-8.928, -0.001, 6.93], [-5.951, -2.105, 7.029], [-5.951, -6.314, 7.029], [-5.951, 2.103, 7.029], [-7.44, -2.104, 8.488], [-7.44, -6.313, 8.488], [-1.488, -2.104, 8.488], [-4.464, -6.313, 8.488], [-4.464, 2.104, 8.488], [-4.464, -2.104, 8.488], [-10.416, -4.208, 8.488], [-4.464, 0.0, 8.488], [-4.464, -4.208, 8.488], [-7.44, -4.208, 8.488], [-1.488, 0.0, 8.488], [-7.44, 0.0, 8.488], [-5.949, -4.2, 9.966], [0.003, 0.014, 9.952], [-5.954, -0.024, 9.956], [-8.927, -2.104, 9.974], [-2.967, 2.1, 9.939], [-2.98, -2.104, 9.944], [-10.363, -2.11, 11.582], [-4.4, 2.083, 11.508], [-4.468, -2.094, 11.519], [-7.488, -2.109, 11.584], [-7.436, -6.334, 11.516], [-1.55, -2.096, 11.516], [-7.429, -4.217, 11.469], [-1.472, -0.003, 11.456], [-7.406, -0.001, 11.464], [-10.44, -4.216, 11.445], [-4.481, -0.007, 11.461], [-4.467, -4.21, 11.483], [-8.946, -4.31, 12.835], [-2.974, 0.004, 12.87], [-8.904, 0.088, 12.853], [-5.946, -2.162, 12.726], [-5.955, -6.264, 12.72], [-5.944, 2.122, 12.596], [-11.554, -1.41, 15.361], [-14.843, 2.078, 14.517], [-12.242, 1.282, 15.336], [-13.625, -3.36, 15.192], [-10.948, -4.066, 15.002], [-14.25, -0.641, 15.383], [-16.11, -5.214, 15.161], [-13.495, -6.029, 14.643], [-16.302, -2.531, 14.724], [-15.483, -7.919, 15.426], [-18.726, -4.395, 15.143], [-12.809, -0.35, 17.819], [-10.077, -1.104, 17.784], [-13.36, 2.355, 17.72], [-15.027, -2.25, 17.733], [-12.276, -3.066, 17.752], [-15.55, 0.418, 17.765], [-17.128, -4.123, 17.695], [-14.408, -4.914, 17.696], [-17.72, -1.516, 17.148], [-16.582, -6.795, 17.796], [-13.84, -7.574, 17.781], [-13.936, 0.826, 20.214], [-11.23, 0.06, 20.214], [-8.525, -0.705, 20.214], [-16.1, -1.087, 20.214], [-13.394, -1.852, 20.214], [-10.689, -2.618, 20.214], [-18.264, -3.0, 20.214], [-15.559, -3.766, 20.214], [-12.853, -4.531, 20.214], [-17.723, -5.678, 20.214], [-15.018, -6.444, 20.214], [-11.771, -1.47, 22.582], [-15.018, 1.973, 22.582], [-12.312, 1.208, 22.582], [-13.936, -3.383, 22.582], [-11.23, -4.148, 22.582], [-14.477, -0.705, 22.582], [-16.1, -5.296, 22.582], [-13.394, -6.061, 22.582], [-16.641, -2.618, 22.582], [-15.559, -7.974, 22.582], [-18.805, -4.531, 22.582]]}, "work_of_adhesion_is_capped": "The calculated work to part is larger than the metal's own work of cohesion, so the work of adhesion is the latter. The work to part is the interface's, and a margin of under about 0.1 J/m² doesn't settle which would break first.", "notes_on_the_results": {"known_limit": "The work to part is the strained film's, while the metal's surface energy is the unstrained one. The contact angle, the cap on the work of adhesion and any interface energy therefore mix the two, and may be biased where the strain changes the film's area by over 5%, as it does in this cell. The size of that bias wasn't calculated. There is no Hubbard U, and no spin unless the metal is a magnet, so the oxide's metal ions at the cut face may be poorly described. "}, "run_times": ["search of a film's placings with PET-MAD (98 atoms): 63 s on 16 vCPUs (AMD EPYC).", "r²SCAN+rVV10 relaxation of a slab, 5 runs (44 to 98 atoms): 52 to 796 s each on 16 vCPUs (AMD EPYC)."]}